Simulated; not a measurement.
{"formula": "Zn(H2PO2)2", "space_group": "Pmma", "property": "dielectric response", "method": {"name": "r²SCAN perturbation theory for the field, and r²SCAN+rVV10 finite displacements for the vibrations, at 0 K", "program": "dft"}, "notes": ["Any group that turns in the real crystal, and would add to the static permittivity, is held here in one orientation.", "The indices and the reflectance, at normal incidence, hold well below the gap and above the vibrations, and the polarisability is by Clausius and Mossotti's relation. A single permittivity is a mean over directions, and the single index and the reflectance follow from the mean electronic permittivity. The principal indices are listed lowest first, and the birefringence is their spread.", "Tensors have x along a and y in the plane of a and b, and a Born tensor is that of the atom at its site's listed position, with a row for each direction of the field. An element's sites are numbered in the structure's order.", "The listed frequencies are harmonic, at Γ and transverse, with each degenerate set given once. Stability away from Γ wasn't calculated.", "The remaining notes are on the crystal's structure and ground state.", "The gap in r²SCAN+rVV10 is typically 20 to 30% too narrow, by our tests."], "structure": {"cell": {"a": 6.372, "b": 5.358, "c": 7.234}, "sites": [["Zn", "2a", 0, 0, 0], ["H", "4j", 0.0736, 0.5, 0.2624], ["H", "4k", 0.25, 0.2074, 0.5], ["P", "2e", 0.25, 0, 0.6196], ["P", "2f", 0.25, 0.5, 0.1456], ["O", "4i", 0.0461, 0, 0.7271], ["O", "4k", 0.25, 0.2612, 0.0318]], "relaxed_in": "r²SCAN+rVV10", "starting_structure": "a calculated one from the Materials Project"}, "values": {"static_permittivity": 5.19, "electronic_permittivity": 2.69, "ionic_permittivity": 2.5, "refractive_index": 1.64, "principal_refractive_indices": [1.635, 1.635, 1.646], "birefringence": 0.01, "reflectance_below_the_gap": 0.059, "electronic_polarisability_Å3_per_formula_unit": 10.6, "static_permittivity_tensor": [[5.75, 0, 0], [0, 5.76, 0], [0, 0, 4.05]], "electronic_permittivity_tensor": [[2.67, 0, 0], [0, 2.67, 0], [0, 0, 2.71]], "born_charges_e": [{"site": "Zn", "mean": 2.43, "tensor": [[2.45, 0, -0.31], [0, 2.43, 0], [0.23, 0, 2.42]]}, {"site": "H1", "mean": -0.21, "tensor": [[-0.21, 0, 0.06], [0, -0.17, 0], [0.08, 0, -0.24]]}, {"site": "H2", "mean": -0.28, "tensor": [[-0.22, 0, 0], [0, -0.33, 0.09], [0, 0.12, -0.28]]}, {"site": "P1", "mean": 2.45, "tensor": [[3.24, 0, 0], [0, 1.46, 0], [0, 0, 2.65]]}, {"site": "P2", "mean": 2.4, "tensor": [[1.59, 0, 0], [0, 3.5, 0], [0, 0, 2.12]]}, {"site": "O1", "mean": -1.53, "tensor": [[-1.84, 0, 0.56], [0, -0.9, 0], [0.53, 0, -1.87]]}, {"site": "O2", "mean": -1.62, "tensor": [[-1.37, 0, 0], [0, -2.3, -0.7], [0, -0.56, -1.21]]}], "infrared_active_frequencies_cm-1": [100, 102, 130, 162, 165, 174, 193, 225, 235, 262, 326, 372, 464, 490, 789, 809, 1038, 1042, 1062, 1067, 1115, 1127, 1140, 1154, 2427, 2432, 2449, 2456], "permittivity_that_each_adds": [0.12, 0.16, 0.08, 0.33, 0.04, 0.06, 0.5, 0.07, 0.18, 0.37, 0.07, 0.0, 0.06, 0.09, 0.03, 0.04, 0.01, 0.07, 0.01, 0.03, 0.1, 0.02, 0.0, 0.06, 0.01, 0.01, 0.0, 0.0], "other_optical_frequencies_cm-1": [65, 104, 124, 134, 135, 153, 160, 164, 170, 215, 224, 241, 247, 319, 373, 463, 499, 786, 824, 908, 908, 918, 920, 1028, 1033, 1072, 1074, 1097, 1125, 1138, 1165, 2424, 2428, 2446, 2457], "highest_polar_longitudinal_frequency_cm-1": 2459}, "ground_state": {"method": "r²SCAN+rVV10", "program": "dft", "energy_above_hull_meV_per_atom": 47, "magnetic_order": "none"}, "notes_on_the_results": {"notes": ["Light that passes straight through the layers has indices of 1.635 and 1.635, which differ by 0.000.", "For a field straight across the layers the static permittivity is 4.05. Of the 2.50 that the ions add to the mean permittivity, 0.50 comes from the vibration at 193 cm⁻¹ (kinetic energy 74% O, 12% H and 11% Zn), 0.37 from that at 262 cm⁻¹ (70% O, 16% H and 12% Zn) and 0.33 from that at 162 cm⁻¹ (41% Zn, 37% O and 17% P). The lowest vibration that adds 0.1 or more is at 100 cm⁻¹ (46% Zn, 33% P and 16% O), and adds 0.12. The polar vibrations' mean frequency, weighted by what each adds and taken over inverse squares, is 185 cm⁻¹.", "The lowest optical vibration's kinetic energy is 90% O, and the highest one's 96% H.", "The structure's symmetry forbids piezoelectricity."], "on_the_method": {"known_error": "In our tests against measurements, in r²SCAN, electronic permittivities of main-group and closed-shell compounds were typically 4% too high (65 crystals), and static ones under 20 were 4% off (85, mostly measured at room temperature), but no tested crystal was molecular or hydrogen-bonded."}}, "run_times": {"this_property": ["r²SCAN+rVV10 finite-difference Γ-point phonons with their ground state (22 atoms, 48 k-points): 61 s on 16 vCPUs (AMD EPYC).", "r²SCAN DFPT permittivity and Born charges with their ground state (22 atoms, 48 k-points, further k-points of its own for the field's response): 16 s on 16 vCPUs (AMD EPYC).", "Together these used 21 vCPU-minutes."]}}